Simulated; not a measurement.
{"formula": "La2Fe3Co", "space_group": "R-3m", "property": "electric field gradients and quadrupole couplings", "method": {"name": "r²SCAN", "program": "dft", "known_error": "In our tests on 74 crystals, none a known magnet or with a U, 83 quadrupole couplings lay typically 10% from the measured ones, but small ones can be far off, and in four salts with nearly degenerate d orbitals Fe's Mössbauer splittings were mostly 1.6 to 3 times too large."}, "notes": ["The gradients are for atoms at rest. Vzz is the tensor's principal value of largest size. A coupling is the size of eQVzz/h, for the isotope's tabulated quadrupole moment Q (Stone, IAEA, INDC(NDS)-0833, 2021).", "The gradients are those of the magnetic state, whose order, uneven filling of the orbitals or slight distortion can give a site a gradient or an asymmetry that the structure's symmetry forbids. Where it makes a site's atoms differ, the largest is given. An NQR line leaves out the hyperfine field of that order, which would split it.", "The remaining notes are on the crystal's structure and ground state.", "r²SCAN puts the magnetic metals Cr, Fe and Co too low in energy beside many of their compounds, so one that has been made can seem unstable, most of all where that element is among its competing phases.", "r²SCAN can give a metal moments that are too large, or that the real one lacks, and can choose the wrong order."], "caution": "Some of these results are doubtful; see the notes after them.", "values": {"sites": {"La": {"Vzz_1e21_V_per_m2": -2.3, "asymmetry": 0.0, "isotope": "139La", "quadrupole_coupling_size_MHz": 11.5, "highest_NQR_line_MHz": 2.46}, "Co": {"Vzz_1e21_V_per_m2": -1.0, "asymmetry": 0.0, "Vzz_axis": "along c", "isotope": "59Co", "quadrupole_coupling_size_MHz": 10.2, "highest_NQR_line_MHz": 2.18}, "Fe": {"Vzz_1e21_V_per_m2": -5.45, "asymmetry": 0.2}}}, "structure": {"cell": {"a": 5.301, "c": 13.108}, "sites": [["La", "6c", 0, 0, 0.3739], ["Co", "3a", 0, 0, 0], ["Fe", "9d", 0.5, 0, 0.5]], "relaxed_in": "r²SCAN", "starting_structure": "a guess, made by putting other elements into a known structure and scaling its cell"}, "ground_state": {"method": "r²SCAN", "program": "dft", "energy_above_hull_meV_per_atom": 271, "magnetic_order": "ferromagnetic"}, "notes_on_the_results": {"notes": ["By Löwdin's projections, Co's d orbitals hold 7.82 electrons, and dxy + dx²−y² − (dxz + dyz)/2 − dz² is +0.17, with z along the axis of Vzz. These counts move charge from anions to cations, so they compare only between sites with like neighbours, and to about 0.03 electron. A positive imbalance makes Vzz more positive, but uneven p orbitals, which aren't counted, often outweigh it.", "At La and Fe, a coarser mesh of k-points may change the gradient by up to a quarter, or by 0.04 × 10²¹ V/m² where it is small."]}, "run_times": {"this_property": ["r²SCAN single point with electric field gradients, 2 runs (6 atoms, spin-polarised): 34 s (12×12×12 k-mesh) and 58 s (16×16×16 k-mesh) on 16 vCPUs (AMD EPYC).", "r²SCAN single point (6 atoms, 1,024 k-points, spin-polarised): 75 s on 4 vCPUs (AMD EPYC).", "Together these used 30 vCPU-minutes."]}}